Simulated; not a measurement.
{"formula": "TiAs2", "space_group": "I4/mcm", "property": "optical response and colour of a metal", "method": {"name": "r²SCAN", "program": "dft", "known_error": "In our tests on 21 metals, its reflectance near 633 nm missed the measured one by 4 percentage points in the median, but by 19 to 28 in copper, TiN and AuAl₂, and in an earlier test by 38 in VN."}, "notes": ["The spectrum is that of independent particles, without local fields or spin–orbit coupling. The free electrons' damping isn't calculated, but taken as 0.1 eV. The transitions between bands are smeared by 0.1 eV, and their lifetimes, which would smooth peaks and dips, are left out.", "A reflectance is a flat surface's at normal incidence, and the colour is that of its mirror reflection in daylight. They and ε are means over polarisations. The film is free-standing and has that mean ε, and the sunlight is AM1.5G. The sphere is far smaller than the wavelength, and a value for a range is a mean over photon energy. The dip is the lowest clear local minimum from 390 to 750 nm, and its place is only rough.", "The lowest plasmon is taken as the first energy at which ε₁ rises through zero with an ε₂ under 2, or under 5 if that zero is sharp. The strongest peak of energy loss can lie far higher. Over 8 eV ε₁ often grazes zero, so the plasmon can be many eV wide, and another zero could have counted. Its energy hasn't been tested against measurement."], "caution": "The crystal's structure or ground state is in some doubt; see the notes after the results.", "structure": {"cell": {"a": 5.779, "c": 6.25}, "sites": [["Ti", "4a", 0, 0, 0.25], ["As", "8h", 0.1473, 0.6473, 0]], "relaxed_in": "r²SCAN", "starting_structure": "a calculated one from the Alexandria database"}, "values": {"unscreened_plasma_energy_of_free_electrons_eV": 2.25, "least_unscreened_plasma_energy_over_polarisations_eV": 1.98, "polarisation_of_plasmon_and_onset": "along c", "lowest_plasmon_eV": 20.31, "interband_onset_eV": null, "reflectance_percent": {"450 nm": 47, "550 nm": 54, "633 nm": 54, "650 nm": 52}, "permittivity_at_633_nm": {"ε1": 19, "ε2": 28}, "dip_in_reflectance": {"wavelength_nm": 420, "reflectance_percent": 44}, "interband_ε2": {"0.5 eV": 14, "0.75 eV": 20, "1 eV": 16, "1.25 eV": 23, "1.5 eV": 24, "2 eV": 30, "3 eV": 15, "5 eV": 14}, "colour_CIELAB": {"L*": 78, "a*": -1, "b*": 6, "C*": 6}, "sunlight_absorbed_by_an_opaque_piece_percent": 48, "daylight_through_a_10_nm_film_percent": 17, "width_of_hyperbolic_range_eV": 0.0, "absorption_of_a_small_sphere_in_water_um2_per_um3": {"400 to 700 nm": 9.9, "700 to 1350 nm": 3.2}, "mean_interband_ε2_from_800_to_2500_nm": 20}, "ground_state": {"method": "r²SCAN", "program": "dft", "energy_above_hull_meV_per_atom": 51, "magnetic_order": "none"}, "notes_on_the_results": {"notes": ["The free electrons' plasma energy is 2.25 eV (2.0 across c and 2.7 along c). The plasmon is given for light polarised along c, where the crystal conducts best. That polarisation's ε₁ first rises through zero at 0.35 eV, but with an ε₂ of 35 that is too damped to count as a plasmon. The lowest zero that is sharp, or has little loss, is the plasmon at 20.31 eV.", "Up to 8 eV, the mean ε₂ of the transitions between bands has local peaks of 31 at 2.0 eV and 24 at 4.0 eV. For light polarised along c, the ε₂ of the transitions between bands is already over 1 at 0.3 eV, the lowest energy that is looked at, so no onset is given. A clear window, in which it stays under 1 just above the plasmon, is looked for only where the plasmon lies under 5 eV.", "At 633 nm, depending on the polarisation, it reflects 57% across c and 48% along c, a contrast of 9 points.", "The absorption of a small sphere of it in water has no strong, clear peak between 0.5 and 5 eV, but rises to 37 μm² per μm³ by 5 eV. The sphere's plasmon needs ε₁ near −3.5 and a small ε₂.", "From 7.09 eV to 8 eV, the highest that is looked at, ε₁ is negative for one polarisation and positive for another, and that is the widest of several such stretches. But to count as hyperbolic it has to be larger in size than ε₂ in both, and no such range is 0.05 eV wide. Within that stretch it comes nearest at 7.76 eV, where ε is −3.3 + 4.2i across c and 3.2 + 4.0i along c.", "The remaining notes are on the crystal's structure and ground state.", "Another structure of this formula, one from the Materials Project in space group Pnnm, lies 39 meV per atom below the crystal."]}, "run_times": {"this_property": ["r²SCAN single point with independent-particle optics (6 atoms, 576 k-points, 288-point k-mesh for the optics, 85 bands, k·p interpolation between the k-points): 62 s on 4 vCPUs (Intel Xeon)."]}}